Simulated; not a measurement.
{"formula": "Ba3InP3", "space_group": "Pnma", "property": "surface energy and band edges", "of": {"face": "(0 0 1)", "termination": "half a plane of Ba, with Ba at 1.48 Å, P at 1.62 Å, P at 1.81 Å, P at 2.09 Å, Ba at 2.75 Å, In at 2.85 Å, In at 4.15 Å, Ba at 4.25 Å, P at 4.92 Å, P at 5.19 Å, P at 5.39 Å, Ba at 5.53 Å, 2 Ba at 7.03 Å and Ba at 8.54 Å beneath it as cut"}, "method": {"name": "r²SCAN+rVV10 on a slab, with HSE06 for the band edges that are marked so", "program": "dft", "known_error": "In our tests on ten faces, ionisation energies were on average 0.4 eV off in HSE06 and 0.8 in r²SCAN, and up to 1.1 and 1.7 too low (MgO), and seven faces' affinities 0.3 and 0.4 eV off on average, and up to 0.9 and 1.2; the surface energy is untested."}, "notes": ["The cut leaves half of one plane on each side, and a face that ends in a whole plane can have very different values.", "The cut breaks 9.7 Ba–P (3.15 to 3.37 Å) bonds per nm², for the two new faces together.", "The slab is bare and stoichiometric. A learned potential (PET-OMat) chose its cut and starting positions, from which r²SCAN+rVV10 relaxed it, with its middle held. A reconstruction may have been missed."], "caution": "The crystal's structure or ground state is in some doubt; see the notes after the results.", "values": {"surface_energy_J_per_m2": 0.54, "ionisation_energy_eV": 2.37, "electron_affinity_eV": 1.53, "ionisation_energy_hse06_eV": 2.51, "electron_affinity_hse06_eV": 1.31, "gap_at_face_eV": 0.84, "tensile_surface_stress_averaged_over_directions_N_per_m": 0.2, "outer_atoms_move_out_from_slab_middle_A": {"Ba": -0.18}}, "structure": {"cell": {"a": 13.748, "b": 4.5, "c": 14.124}, "sites": [["Ba", "4c", 0.0829, 0.25, 0.1066], ["Ba", "4c", 0.2768, 0.25, 0.303], ["Ba", "4c", 0.3652, 0.25, 0.0021], ["In", "4c", 0.0529, 0.25, 0.7038], ["P", "4c", 0.0409, 0.25, 0.3503], ["P", "4c", 0.0843, 0.25, 0.8835], ["P", "4c", 0.2294, 0.25, 0.6303]], "relaxed_in": "r²SCAN+rVV10", "starting_structure": "a calculated one from the Alexandria database", "slab": {"atoms": 56, "thickness_A": 28.2, "surface_cell": {"a": 4.5, "b": 13.75, "gamma": 90.0}}}, "ground_state": {"method": "r²SCAN+rVV10", "program": "dft", "energy_above_hull_meV_per_atom": 0, "magnetic_order": "none"}, "notes_on_the_results": {"notes": ["The remaining notes are on the crystal's structure and ground state.", "Learned potentials relaxed some other structures of this formula and put them higher, and DFT didn't calculate them, so one may still be lower.", "At its size, the gap in r²SCAN+rVV10 is typically 20 to 40% too narrow, by our tests, and can be under half the real one."]}, "run_times": {"this_property": ["The learned potential PET-OMat, first guess at the structure, which DFT may not use (28 atoms): 14 s on 4 vCPUs (AMD EPYC).", "The learned potential PET-OMat, screening and relaxations of candidate slabs, 3 runs (at most 128 atoms): from 38 s (1 face) to 6.2 min (13 faces) on 16 vCPUs, summing to 8.5 min.", "r²SCAN+rVV10 relaxation in a fixed cell, 6 runs (10 k-points, cell with vacuum): from 24 s (28 atoms, 5 steps) to 1.9 min (84 atoms, 6 steps) on 16 vCPUs (AMD EPYC), summing to 5.5 min.", "r²SCAN+rVV10 single point, 11 runs: from 12 s (28 atoms, 8 k-points, cell with vacuum) to 86 s (84 atoms, 14 k-points, cell with vacuum) on 16 vCPUs (AMD EPYC), summing to 5.6 min.", "r²SCAN+rVV10 single point (28 atoms, 8 k-points, cell with vacuum): 50 s on 4 vCPUs (AMD EPYC).", "r²SCAN+rVV10 single point with band energies, 4 runs: from 12 s (28 atoms, 24 k-points, bands at 1 k-point) to 2.5 min (84 atoms, 14 k-points, bands at 15 k-points, cell with vacuum) on 16 vCPUs (AMD EPYC), summing to 6.3 min.", "HSE06 single point with band energies (28 atoms, 6 k-points, bands at 1 k-point): 21 s on 32 vCPUs (AMD EPYC).", "HSE06 single point, 3 runs (cell with vacuum): from 87 s (28 atoms, 8 k-points) to 1.8 min (56 atoms, 4 k-points) on 16 vCPUs (AMD EPYC), summing to 4.9 min.", "Together these used 8.5 vCPU-hours.", "These runs were for 3 cuts of its faces together."]}}